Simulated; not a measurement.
{"material": "amorphous La₀.₆Be₀.₄O₁.₃ on GaSb", "family": "amorphous insulators on silicon, germanium and other cubic channels", "design": {"channel": "GaSb", "host": "La", "guest": "Be", "share": 0.4, "nitrogen": 0}, "what": "one periodic stack of amorphous La₀.₆Be₀.₄O₁.₃ and GaSb(001), with two interfaces", "formula": "Be28Ga48La42O103Sb40", "method": "A stack is periodic, with two abrupt interfaces on GaSb(001), and has no native oxide, interlayer, hydrogen or fixed charge. Both of the channel's faces end in Ga. The insulator has just enough extra anions to take the electrons of the faces' cut bonds. The insulator was melted and quenched between the faces by the learned potential PET-MAD, with every mass set to 25 u, under restraints that keep the channel whole, its back bonds free of anions, the anions apart and the film unpolarised. Then r²SCAN relaxed it for up to about eight steps at one k-point, with the channel's inner planes held, and lined up the two sides by the potentials at their atoms. The insulator's edges are medians over 6 cells of the glass alone, which PET-MAD quenched and r²SCAN relaxed. They are from PBE0 with 1/ε∞ of exact exchange, in one snapshot of PET-MAD's zero-point and 300 K vibrations. The channel's edges are HSE06's at r²SCAN's lattice, with the valence edge raised as spin–orbit coupling raises r²SCAN's. The code is our DFT code, but for the channel's lattice and spin–orbit shift and the glass's ε∞, which are VASP's.", "check_against_measurements": {"summary": "This method failed its check, against internal photoemission from one group on 12 channels and photoemission from seven groups on silicon. Between channels, a change in the insulator's conduction edge over the channel's valence edge was 0.68 eV off (root mean square), where 0.5 was allowed and predicting no change gives 0.70. A change of insulator was 0.69 eV off for electrons, against 0.64, and 0.87 for holes, against 0.92. Without silica, both were about twice as far off as predicting no change. Against internal photoemission, the conduction edges of insulators other than silica lay 0.5 eV too low on silicon, on average, and 0.5 eV too high on germanium. Barriers for holes were 0.7 eV too high on average, and Al₂O₃'s and HfO₂'s on silicon 0.9 to 2.3 eV too high. Nine of the alloy channels weren't compared, SiGe among them. The channel's gap, which the barrier for electrons subtracts, is unchecked, as are the density, the permittivity and the bonds.", "properties": {}}, "caveats": ["The potential feels no long-range field, and it sets where the ions near the interface end up, and so the interface's dipole. Melting eight pairs again in r²SCAN moved their mean barriers by up to 0.7 eV, and the standard errors leave that out.", "A stack has a gap if r²SCAN gives it over 0.3 eV at its one k-point. The others are averaged in, and the mean is unsound if they are the majority.", "By our own rule, a cell is partly crystallised if its cations' strongest Bragg peak is over half a perfect crystal's. Glassy ones have 0.15 to 0.4 of it, and some lie between.", "The hybrid's gaps of these glasses can miss those of real films by about 2 eV either way. Silica's is 9.9 eV against a measured 8.9 (Afanas'ev and Stesmans, 2000)."], "this_stack": {"electron_barrier_ev": 2.629, "hole_barrier_ev": 2.6, "r2scan_gap_at_one_k_point_ev": 1.17}, "mean_of_all_stacks": {"electron_barrier_ev": 2.536, "hole_barrier_ev": 2.693, "percent_with_a_gap": 80.0}, "partly_crystallised": false, "strongest_bragg_peak_of_the_cations": 0.144, "mean_atom_of_the_channel_faces": {"bonds_to_insulator_anions": 1.938, "bonds_to_insulator_cations": 0.0, "bonds_along_the_face": 0.0, "share_with_under_four_bonds": 0.125}, "largest_force_left_ev_angstrom": 0.596, "quench_ps": 13.8, "structure_from_learned_potential": {"lattice_angstrom": [[12.272, 0.0, 0.0], [0.0, 12.272, 0.0], [0.0, 0.0, 34.286]], "sites_fractional": [["Ga", 0.9568, 0.9638, 0.434], ["Ga", 0.2994, 0.2947, 0.4521], ["Ga", 0.0286, 0.5144, 0.4404], ["Ga", 0.205, 0.7384, 0.4495], ["Ga", 0.5347, 0.0295, 0.4478], ["Ga", 0.7234, 0.2297, 0.4511], ["Ga", 0.4894, 0.5072, 0.452], ["Ga", 0.7931, 0.7557, 0.4437], ["Sb", 0.1422, 0.3701, 0.4036], ["Sb", 0.3883, 0.1375, 0.4053], ["Sb", 0.1268, 0.8815, 0.4006], ["Sb", 0.3679, 0.6361, 0.4061], ["Sb", 0.6221, 0.3809, 0.4072], ["Sb", 0.8681, 0.1348, 0.4034], ["Sb", 0.633, 0.8701, 0.4062], ["Sb", 0.8855, 0.6188, 0.3968], ["Ga", 0.0051, 0.2532, 0.3587], ["Ga", 0.2598, 0.0114, 0.3589], ["Ga", 0.0039, 0.7533, 0.3554], ["Ga", 0.2532, 0.5041, 0.3584], ["Ga", 0.5058, 0.2575, 0.358], ["Ga", 0.7492, 0.999, 0.3583], ["Ga", 0.5001, 0.752, 0.3595], ["Ga", 0.7457, 0.4966, 0.3581], ["Sb", 0.125, 0.125, 0.3132], ["Sb", 0.375, 0.375, 0.3132], ["Sb", 0.125, 0.625, 0.3132], ["Sb", 0.375, 0.875, 0.3132], ["Sb", 0.625, 0.125, 0.3132], ["Sb", 0.875, 0.375, 0.3132], ["Sb", 0.625, 0.625, 0.3132], ["Sb", 0.875, 0.875, 0.3132], ["Ga", 0.0, 0.0, 0.2684], ["Ga", 0.25, 0.25, 0.2684], ["Ga", 0.0, 0.5, 0.2684], ["Ga", 0.25, 0.75, 0.2684], ["Ga", 0.5, 0.0, 0.2684], ["Ga", 0.75, 0.25, 0.2684], ["Ga", 0.5, 0.5, 0.2684], ["Ga", 0.75, 0.75, 0.2684], ["Sb", 0.125, 0.375, 0.2237], ["Sb", 0.375, 0.125, 0.2237], ["Sb", 0.125, 0.875, 0.2237], ["Sb", 0.375, 0.625, 0.2237], ["Sb", 0.625, 0.375, 0.2237], ["Sb", 0.875, 0.125, 0.2237], ["Sb", 0.625, 0.875, 0.2237], ["Sb", 0.875, 0.625, 0.2237], ["Ga", 0.0, 0.25, 0.179], ["Ga", 0.25, 0.0, 0.179], ["Ga", 0.0, 0.75, 0.179], ["Ga", 0.25, 0.5, 0.179], ["Ga", 0.5, 0.25, 0.179], ["Ga", 0.75, 0.0, 0.179], ["Ga", 0.5, 0.75, 0.179], ["Ga", 0.75, 0.5, 0.179], ["Sb", 0.125, 0.125, 0.1342], ["Sb", 0.375, 0.375, 0.1342], ["Sb", 0.125, 0.625, 0.1342], ["Sb", 0.375, 0.875, 0.1342], ["Sb", 0.625, 0.125, 0.1342], ["Sb", 0.875, 0.375, 0.1342], ["Sb", 0.625, 0.625, 0.1342], ["Sb", 0.875, 0.875, 0.1342], ["Ga", 0.9981, 0.9979, 0.0889], ["Ga", 0.2543, 0.2457, 0.0886], ["Ga", 0.006, 0.4924, 0.0888], ["Ga", 0.2435, 0.7555, 0.0906], ["Ga", 0.5003, 0.9983, 0.0882], ["Ga", 0.7464, 0.2573, 0.0877], ["Ga", 0.5121, 0.4904, 0.0892], ["Ga", 0.7551, 0.7459, 0.09], ["Sb", 0.1201, 0.3558, 0.0397], ["Sb", 0.3785, 0.1232, 0.0419], ["Sb", 0.1119, 0.8643, 0.0436], ["Sb", 0.3821, 0.6323, 0.0502], ["Sb", 0.6185, 0.3651, 0.0384], ["Sb", 0.873, 0.1233, 0.0432], ["Sb", 0.6306, 0.868, 0.0445], ["Sb", 0.8771, 0.6159, 0.0457], ["Ga", 0.0236, 0.1804, 0.991], ["Ga", 0.2388, 0.993, 0.0026], ["Ga", 0.9901, 0.7298, 0.9958], ["Ga", 0.2778, 0.4786, 0.0139], ["Ga", 0.5046, 0.1943, 0.9808], ["Ga", 0.7278, 0.0141, 0.9991], ["Ga", 0.5308, 0.7182, 0.0011], ["Ga", 0.7441, 0.5115, 0.9982], ["La", 0.638, 0.049, 0.7075], ["Be", 0.4553, 0.8639, 0.6897], ["O", 0.1037, 0.3156, 0.8555], ["La", 0.2099, 0.8274, 0.6654], ["Be", 0.3675, 0.4909, 0.8664], ["La", 0.9205, 0.3969, 0.6351], ["La", 0.4738, 0.2842, 0.8383], ["Be", 0.8126, 0.5739, 0.6838], ["O", 0.2911, 0.7615, 0.8193], ["Be", 0.6504, 0.6786, 0.5017], ["La", 0.8818, 0.562, 0.7646], ["Be", 0.9741, 0.8518, 0.5894], ["La", 0.2235, 0.9213, 0.8565], ["O", 0.3228, 0.3978, 0.6944], ["O", 0.3174, 0.1798, 0.8504], ["O", 0.7991, 0.9937, 0.9524], ["La", 0.0035, 0.7459, 0.9017], ["O", 0.7787, 0.0101, 0.6677], ["La", 0.5768, 0.5421, 0.7764], ["O", 0.5421, 0.805, 0.7172], ["O", 0.8016, 0.1042, 0.8552], ["O", 0.1558, 0.0651, 0.9005], ["Be", 0.9988, 0.4084, 0.8522], ["La", 0.2595, 0.2222, 0.9113], ["Be", 0.3259, 0.4653, 0.8041], ["O", 0.0994, 0.6383, 0.4607], ["La", 0.668, 0.9639, 0.8373], ["O", 0.9984, 0.2422, 0.9439], ["La", 0.137, 0.0408, 0.6066], ["La", 0.6367, 0.2032, 0.5416], ["O", 0.8288, 0.6803, 0.8791], ["O", 0.7744, 0.6898, 0.4923], ["Be", 0.0785, 0.7373, 0.7326], ["La", 0.9866, 0.6529, 0.5173], ["O", 0.3073, 0.982, 0.6332], ["La", 0.4627, 0.7165, 0.8567], ["Be", 0.2483, 0.8669, 0.536], ["Be", 0.1611, 0.4259, 0.8728], ["La", 0.7058, 0.1707, 0.9149], ["O", 0.8495, 0.3698, 0.7538], ["O", 0.1908, 0.7722, 0.8985], ["O", 0.4627, 0.2428, 0.5284], ["La", 0.5298, 0.4647, 0.9399], ["O", 0.8931, 0.7876, 0.5623], ["O", 0.3948, 0.3871, 0.8962], ["O", 0.9449, 0.9648, 0.6057], ["Be", 0.55, 0.8302, 0.7613], ["O", 0.9448, 0.2231, 0.7984], ["La", 0.9853, 0.163, 0.868], ["La", 0.9192, 0.3499, 0.5334], ["La", 0.8382, 0.123, 0.6151], ["La", 0.7061, 0.3545, 0.7068], ["O", 0.3492, 0.5431, 0.5717], ["O", 0.8071, 0.4944, 0.9491], ["La", 0.9979, 0.4324, 0.9368], ["La", 0.1772, 0.4893, 0.7244], ["O", 0.3541, 0.5839, 0.9004], ["O", 0.5548, 0.6091, 0.4852], ["O", 0.846, 0.6956, 0.6641], ["Be", 0.9768, 0.6333, 0.669], ["La", 0.4664, 0.9646, 0.9339], ["La", 0.1501, 0.6303, 0.8247], ["O", 0.5975, 0.0456, 0.8929], ["O", 0.3441, 0.9214, 0.7107], ["La", 0.7645, 0.8953, 0.5273], ["La", 0.3285, 0.7506, 0.755], ["O", 0.0232, 0.5895, 0.627], ["O", 0.3441, 0.4855, 0.9671], ["O", 0.1312, 0.8475, 0.7433], ["O", 0.043, 0.7269, 0.69], ["O", 0.9367, 0.528, 0.6939], ["O", 0.5816, 0.2885, 0.9486], ["La", 0.3305, 0.368, 0.5419], ["La", 0.9723, 0.9127, 0.7971], ["Be", 0.3049, 0.4673, 0.9232], ["La", 0.4318, 0.2778, 0.7313], ["O", 0.4045, 0.8849, 0.8781], ["La", 0.4126, 0.1984, 0.6291], ["O", 0.1805, 0.0692, 0.7426], ["La", 0.7456, 0.2417, 0.8035], ["O", 0.6298, 0.6108, 0.9835], ["La", 0.4857, 0.8892, 0.6042], ["Be", 0.4965, 0.0591, 0.7842], ["O", 0.0924, 0.9732, 0.6749], ["Be", 0.1092, 0.679, 0.6089], ["O", 0.9217, 0.5245, 0.5645], ["O", 0.808, 0.8318, 0.8165], ["La", 0.1918, 0.2026, 0.7962], ["O", 0.3394, 0.3434, 0.7867], ["O", 0.434, 0.3685, 0.6027], ["O", 0.2526, 0.4717, 0.8446], ["O", 0.906, 0.3588, 0.8813], ["O", 0.7733, 0.2819, 0.4976], ["La", 0.7012, 0.7232, 0.9274], ["O", 0.6385, 0.116, 0.4726], ["O", 0.5089, 0.7334, 0.7868], ["Be", 0.1215, 0.2767, 0.5937], ["O", 0.5617, 0.9503, 0.7738], ["O", 0.0539, 0.5166, 0.8758], ["Be", 0.0496, 0.5225, 0.5854], ["O", 0.735, 0.0475, 0.5606], ["O", 0.3901, 0.0996, 0.7653], ["O", 0.002, 0.9397, 0.9279], ["O", 0.9653, 0.9889, 0.7338], ["O", 0.4988, 0.9723, 0.6663], ["O", 0.0831, 0.396, 0.5856], ["O", 0.7345, 0.6047, 0.8132], ["Be", 0.2509, 0.6093, 0.5828], ["O", 0.0593, 0.7996, 0.8383], ["O", 0.2396, 0.6686, 0.6223], ["O", 0.2965, 0.904, 0.9651], ["O", 0.5139, 0.4912, 0.7113], ["O", 0.5739, 0.2241, 0.6848], ["Be", 0.7588, 0.7292, 0.8404], ["O", 0.3651, 0.8465, 0.5539], ["O", 0.2371, 0.2205, 0.5889], ["O", 0.0836, 0.045, 0.8252], ["O", 0.9661, 0.4807, 0.4873], ["O", 0.6147, 0.5765, 0.8978], ["O", 0.4957, 0.7652, 0.9513], ["O", 0.1298, 0.6112, 0.565], ["O", 0.28, 0.5575, 0.7749], ["La", 0.4388, 0.7785, 0.4984], ["O", 0.4458, 0.503, 0.8282], ["O", 0.3977, 0.1424, 0.9465], ["La", 0.351, 0.0858, 0.5274], ["O", 0.613, 0.7825, 0.5261], ["La", 0.9449, 0.1818, 0.7282], ["O", 0.0217, 0.2024, 0.6043], ["O", 0.4153, 0.7699, 0.657], ["O", 0.196, 0.9763, 0.5459], ["Be", 0.1035, 0.9762, 0.7248], ["O", 0.76, 0.5031, 0.6477], ["O", 0.7288, 0.5705, 0.7207], ["O", 0.0796, 0.6561, 0.9609], ["O", 0.6013, 0.3518, 0.7702], ["O", 0.757, 0.1621, 0.7414], ["O", 0.6442, 0.7874, 0.8653], ["La", 0.7923, 0.6504, 0.6019], ["O", 0.3819, 0.4144, 0.4717], ["La", 0.7658, 0.4887, 0.8697], ["Be", 0.3368, 0.6531, 0.6553], ["O", 0.4555, 0.9652, 0.4868], ["O", 0.2776, 0.6508, 0.6983], ["O", 0.6079, 0.0817, 0.9769], ["O", 0.2489, 0.2358, 0.4973], ["O", 0.0651, 0.6411, 0.7611], ["Be", 0.8962, 0.9171, 0.9498], ["O", 0.6353, 0.7372, 0.6167], ["O", 0.5714, 0.133, 0.8092], ["Be", 0.413, 0.4799, 0.6849], ["O", 0.8587, 0.2602, 0.6717], ["Be", 0.0963, 0.0182, 0.9352], ["O", 0.8007, 0.2927, 0.582], ["Be", 0.3078, 0.0565, 0.7312], ["La", 0.2804, 0.7162, 0.9484], ["La", 0.9208, 0.8861, 0.6741], ["O", 0.076, 0.335, 0.7524], ["Be", 0.408, 0.4895, 0.6077], ["O", 0.0751, 0.803, 0.6084], ["Be", 0.967, 0.347, 0.7814], ["O", 0.1274, 0.075, 0.9765], ["O", 0.8848, 0.7917, 0.9607], ["La", 0.5826, 0.6556, 0.6739], ["O", 0.2384, 0.792, 0.4981], ["O", 0.8791, 0.873, 0.4661], ["Be", 0.3689, 0.0085, 0.6735], ["O", 0.4818, 0.0782, 0.5823], ["O", 0.1915, 0.4121, 0.9187], ["O", 0.961, 0.4479, 0.8111], ["O", 0.419, 0.5528, 0.6469], ["O", 0.6596, 0.3216, 0.8631], ["O", 0.3492, 0.127, 0.6911]]}, "structure_after_r2scan": {"lattice_angstrom": [[12.272, 0.0, 0.0], [0.0, 12.272, 0.0], [0.0, 0.0, 34.286]], "sites_fractional": [["Ga", 0.9572, 0.9642, 0.4337], ["Ga", 0.2983, 0.2924, 0.4521], ["Ga", 0.0263, 0.511, 0.4403], ["Ga", 0.2014, 0.734, 0.4491], ["Ga", 0.5311, 0.0262, 0.4478], ["Ga", 0.7191, 0.2267, 0.4505], ["Ga", 0.4851, 0.5057, 0.4514], ["Ga", 0.792, 0.7561, 0.4422], ["Sb", 0.1419, 0.3689, 0.4033], ["Sb", 0.3882, 0.1372, 0.4052], ["Sb", 0.126, 0.8799, 0.4002], ["Sb", 0.3647, 0.6346, 0.4055], ["Sb", 0.6206, 0.3801, 0.4072], ["Sb", 0.8671, 0.1345, 0.4032], ["Sb", 0.6315, 0.8699, 0.4056], ["Sb", 0.8856, 0.618, 0.3961], ["Ga", 0.0051, 0.2529, 0.3587], ["Ga", 0.2596, 0.0117, 0.359], ["Ga", 0.0033, 0.7528, 0.3552], ["Ga", 0.252, 0.5029, 0.358], ["Ga", 0.5055, 0.2573, 0.3579], ["Ga", 0.7489, 0.9982, 0.3583], ["Ga", 0.4984, 0.7507, 0.3596], ["Ga", 0.7448, 0.4956, 0.3581], ["Sb", 0.125, 0.125, 0.3132], ["Sb", 0.375, 0.375, 0.3132], ["Sb", 0.125, 0.625, 0.3132], ["Sb", 0.375, 0.875, 0.3132], ["Sb", 0.625, 0.125, 0.3132], ["Sb", 0.875, 0.375, 0.3132], ["Sb", 0.625, 0.625, 0.3132], ["Sb", 0.875, 0.875, 0.3132], ["Ga", 0.0, 0.0, 0.2684], ["Ga", 0.25, 0.25, 0.2684], ["Ga", 0.0, 0.5, 0.2684], ["Ga", 0.25, 0.75, 0.2684], ["Ga", 0.5, 0.0, 0.2684], ["Ga", 0.75, 0.25, 0.2684], ["Ga", 0.5, 0.5, 0.2684], ["Ga", 0.75, 0.75, 0.2684], ["Sb", 0.125, 0.375, 0.2237], ["Sb", 0.375, 0.125, 0.2237], ["Sb", 0.125, 0.875, 0.2237], ["Sb", 0.375, 0.625, 0.2237], ["Sb", 0.625, 0.375, 0.2237], ["Sb", 0.875, 0.125, 0.2237], ["Sb", 0.625, 0.875, 0.2237], ["Sb", 0.875, 0.625, 0.2237], ["Ga", 0.0, 0.25, 0.179], ["Ga", 0.25, 0.0, 0.179], ["Ga", 0.0, 0.75, 0.179], ["Ga", 0.25, 0.5, 0.179], ["Ga", 0.5, 0.25, 0.179], ["Ga", 0.75, 0.0, 0.179], ["Ga", 0.5, 0.75, 0.179], ["Ga", 0.75, 0.5, 0.179], ["Sb", 0.125, 0.125, 0.1342], ["Sb", 0.375, 0.375, 0.1342], ["Sb", 0.125, 0.625, 0.1342], ["Sb", 0.375, 0.875, 0.1342], ["Sb", 0.625, 0.125, 0.1342], ["Sb", 0.875, 0.375, 0.1342], ["Sb", 0.625, 0.625, 0.1342], ["Sb", 0.875, 0.875, 0.1342], ["Ga", 0.9954, 0.9986, 0.0884], ["Ga", 0.2528, 0.2475, 0.0888], ["Ga", 0.0029, 0.4931, 0.0894], ["Ga", 0.242, 0.7579, 0.0908], ["Ga", 0.4948, 0.0027, 0.0893], ["Ga", 0.7469, 0.256, 0.0869], ["Ga", 0.5101, 0.491, 0.0893], ["Ga", 0.7536, 0.7479, 0.0904], ["Sb", 0.1144, 0.3556, 0.0405], ["Sb", 0.3754, 0.1268, 0.0424], ["Sb", 0.1111, 0.8663, 0.0437], ["Sb", 0.3763, 0.6306, 0.0509], ["Sb", 0.6163, 0.3651, 0.0391], ["Sb", 0.8649, 0.1166, 0.0412], ["Sb", 0.6222, 0.8702, 0.0474], ["Sb", 0.8725, 0.6143, 0.0469], ["Ga", 0.0181, 0.1876, 0.9929], ["Ga", 0.2352, 0.001, 0.003], ["Ga", 0.9948, 0.7227, 0.9988], ["Ga", 0.2594, 0.4893, 0.0125], ["Ga", 0.4978, 0.204, 0.9811], ["Ga", 0.7109, 0.0086, 0.9975], ["Ga", 0.5234, 0.7222, 0.0038], ["Ga", 0.7351, 0.5146, 0.999], ["La", 0.6291, 0.0512, 0.7075], ["Be", 0.4411, 0.8665, 0.6903], ["O", 0.0861, 0.3196, 0.8592], ["La", 0.1975, 0.829, 0.6651], ["Be", 0.3522, 0.496, 0.8665], ["La", 0.9105, 0.4019, 0.6334], ["La", 0.4553, 0.2836, 0.8406], ["Be", 0.7987, 0.577, 0.6789], ["O", 0.274, 0.7623, 0.8205], ["Be", 0.6501, 0.6755, 0.4993], ["La", 0.8671, 0.5569, 0.7611], ["Be", 0.9617, 0.8466, 0.5877], ["La", 0.21, 0.9232, 0.8584], ["O", 0.3135, 0.395, 0.693], ["O", 0.2988, 0.1779, 0.8525], ["O", 0.7589, 0.9398, 0.9531], ["La", 0.9987, 0.7384, 0.9048], ["O", 0.7684, 0.0125, 0.6667], ["La", 0.5582, 0.5421, 0.7751], ["O", 0.5257, 0.8072, 0.7186], ["O", 0.784, 0.1219, 0.8544], ["O", 0.1304, 0.067, 0.9015], ["Be", 0.9829, 0.4103, 0.852], ["La", 0.2397, 0.2228, 0.9131], ["Be", 0.3108, 0.4656, 0.8046], ["O", 0.0967, 0.6344, 0.4609], ["La", 0.6498, 0.9871, 0.8364], ["O", 0.9826, 0.2422, 0.9453], ["La", 0.1245, 0.0377, 0.6036], ["La", 0.6279, 0.2046, 0.5414], ["O", 0.8154, 0.6992, 0.8792], ["O", 0.7734, 0.6837, 0.4893], ["Be", 0.064, 0.7389, 0.7304], ["La", 0.976, 0.6466, 0.5169], ["O", 0.2956, 0.9858, 0.6324], ["La", 0.4569, 0.7208, 0.8571], ["Be", 0.243, 0.8656, 0.534], ["Be", 0.1464, 0.4291, 0.8746], ["La", 0.6918, 0.203, 0.911], ["O", 0.841, 0.3675, 0.752], ["O", 0.1747, 0.7927, 0.905], ["O", 0.453, 0.2456, 0.5286], ["La", 0.516, 0.4803, 0.9381], ["O", 0.8819, 0.7816, 0.5606], ["O", 0.3789, 0.3929, 0.8973], ["O", 0.9312, 0.9624, 0.6013], ["Be", 0.5327, 0.8338, 0.7625], ["O", 0.9412, 0.2261, 0.7976], ["La", 0.972, 0.1637, 0.8656], ["La", 0.9133, 0.3437, 0.5331], ["La", 0.83, 0.1235, 0.6137], ["La", 0.6931, 0.3613, 0.703], ["O", 0.3412, 0.5476, 0.5701], ["O", 0.7963, 0.4989, 0.9498], ["La", 0.9807, 0.4296, 0.9363], ["La", 0.1676, 0.4879, 0.722], ["O", 0.3427, 0.5908, 0.9001], ["O", 0.5527, 0.6054, 0.4847], ["O", 0.8372, 0.6928, 0.6566], ["Be", 0.9652, 0.632, 0.6655], ["La", 0.4648, 0.9761, 0.933], ["La", 0.131, 0.6266, 0.8226], ["O", 0.5742, 0.0807, 0.8893], ["O", 0.3293, 0.9254, 0.71], ["La", 0.761, 0.8989, 0.5263], ["La", 0.3118, 0.7536, 0.7556], ["O", 0.0252, 0.5813, 0.6272], ["O", 0.3324, 0.4959, 0.9673], ["O", 0.1232, 0.8476, 0.7394], ["O", 0.0271, 0.7257, 0.6884], ["O", 0.9197, 0.5274, 0.6903], ["O", 0.5688, 0.3054, 0.9502], ["La", 0.3186, 0.3694, 0.542], ["La", 0.9657, 0.907, 0.7957], ["Be", 0.2919, 0.4706, 0.9239], ["La", 0.4227, 0.2781, 0.732], ["O", 0.3924, 0.8844, 0.8811], ["La", 0.3985, 0.2003, 0.6288], ["O", 0.1609, 0.072, 0.7396], ["La", 0.7358, 0.2565, 0.8009], ["O", 0.6217, 0.6148, 0.9855], ["La", 0.4754, 0.8926, 0.6051], ["Be", 0.4743, 0.0639, 0.7826], ["O", 0.0766, 0.9764, 0.6722], ["Be", 0.1006, 0.6774, 0.6085], ["O", 0.9145, 0.5203, 0.5648], ["O", 0.794, 0.8544, 0.8186], ["La", 0.1807, 0.1984, 0.7941], ["O", 0.3273, 0.3433, 0.7876], ["O", 0.4199, 0.3722, 0.6026], ["O", 0.2366, 0.4733, 0.8454], ["O", 0.8843, 0.3632, 0.8797], ["O", 0.7688, 0.2781, 0.4967], ["La", 0.6939, 0.7383, 0.9319], ["O", 0.634, 0.1143, 0.4716], ["O", 0.4948, 0.736, 0.7882], ["Be", 0.1132, 0.2747, 0.5905], ["O", 0.539, 0.9544, 0.7751], ["O", 0.036, 0.5213, 0.8771], ["Be", 0.0459, 0.5203, 0.5845], ["O", 0.7226, 0.0471, 0.5598], ["O", 0.3637, 0.1012, 0.7659], ["O", 0.98, 0.9476, 0.9367], ["O", 0.9523, 0.9824, 0.7323], ["O", 0.4868, 0.9744, 0.6672], ["O", 0.0825, 0.3953, 0.5831], ["O", 0.7205, 0.5785, 0.8078], ["Be", 0.2432, 0.6143, 0.5812], ["O", 0.0459, 0.7966, 0.8413], ["O", 0.2315, 0.6729, 0.621], ["O", 0.3008, 0.9155, 0.9668], ["O", 0.5053, 0.4867, 0.7083], ["O", 0.5649, 0.2244, 0.6858], ["Be", 0.7497, 0.7719, 0.849], ["O", 0.3581, 0.8491, 0.5534], ["O", 0.2281, 0.2168, 0.5868], ["O", 0.0726, 0.0415, 0.8237], ["O", 0.9643, 0.4733, 0.4868], ["O", 0.6011, 0.5952, 0.897], ["O", 0.4929, 0.7741, 0.9543], ["O", 0.1216, 0.6134, 0.5642], ["O", 0.264, 0.5561, 0.7746], ["La", 0.4372, 0.7754, 0.5002], ["O", 0.4296, 0.505, 0.8283], ["O", 0.3873, 0.1524, 0.948], ["La", 0.3439, 0.085, 0.5275], ["O", 0.6164, 0.7759, 0.5258], ["La", 0.9334, 0.1784, 0.7271], ["O", 0.0109, 0.2019, 0.5987], ["O", 0.4023, 0.7732, 0.6577], ["O", 0.1856, 0.9725, 0.5433], ["Be", 0.087, 0.9764, 0.7219], ["O", 0.7442, 0.5029, 0.6441], ["O", 0.7163, 0.5787, 0.7161], ["O", 0.0872, 0.6504, 0.9651], ["O", 0.5938, 0.3565, 0.7666], ["O", 0.7509, 0.1538, 0.7443], ["O", 0.6365, 0.8122, 0.8689], ["La", 0.7644, 0.6482, 0.5967], ["O", 0.3768, 0.4143, 0.471], ["La", 0.752, 0.5055, 0.8683], ["Be", 0.3251, 0.6555, 0.655], ["O", 0.4533, 0.963, 0.4872], ["O", 0.2653, 0.6529, 0.6981], ["O", 0.6052, 0.0943, 0.9752], ["O", 0.2422, 0.2338, 0.4962], ["O", 0.0446, 0.6501, 0.761], ["Be", 0.8786, 0.9006, 0.9543], ["O", 0.6177, 0.7412, 0.6169], ["O", 0.5507, 0.1459, 0.8038], ["Be", 0.4041, 0.4759, 0.6823], ["O", 0.8495, 0.2615, 0.67], ["Be", 0.0761, 0.0246, 0.9383], ["O", 0.787, 0.2905, 0.5801], ["Be", 0.2894, 0.0586, 0.7295], ["La", 0.28, 0.7274, 0.9495], ["La", 0.9081, 0.8835, 0.6706], ["O", 0.0686, 0.3359, 0.7504], ["Be", 0.3959, 0.4939, 0.6066], ["O", 0.0593, 0.7997, 0.6089], ["Be", 0.9635, 0.348, 0.7799], ["O", 0.1236, 0.0849, 0.9776], ["O", 0.8864, 0.7748, 0.9636], ["La", 0.5675, 0.6584, 0.6742], ["O", 0.2391, 0.7894, 0.4966], ["O", 0.8766, 0.8741, 0.4646], ["Be", 0.3571, 0.0109, 0.6731], ["O", 0.4722, 0.0812, 0.5822], ["O", 0.1778, 0.4157, 0.9204], ["O", 0.9593, 0.4506, 0.8094], ["O", 0.4059, 0.5552, 0.6462], ["O", 0.6404, 0.3357, 0.8639], ["O", 0.3376, 0.1293, 0.6907]]}, "definitions": "The barrier for holes is the channel's valence edge less the insulator's, and that for electrons is the insulator's conduction edge less the channel's. By our own rule, the glass's valence edge passes over one filled level for every 20 anions, which in oxides usually puts it 0.2 to 0.7 eV under the highest, and with nitrogen can put it further. Its conduction edge passes over up to as many empty levels that are spread over fewer than ten atoms.", "run_times": ["r²SCAN and HSE06 on the channel's crystal in our DFT code (8 atoms): 64 s on 16 vCPUs (AMD EPYC).", "melt, quench and vibrations of the glass with PET-MAD, 6 runs (108 atoms): 2,262 to 2,686 s each on 4 vCPUs (AMD EPYC).", "r²SCAN relaxation of the glass in our DFT code, 6 runs (108 atoms): 210 to 685 s each on 16 vCPUs (AMD EPYC, Intel Xeon).", "levels of the glass in our DFT code, once with HSE06 and twice with dielectric-dependent PBE0, 6 runs (108 atoms): 259 to 440 s each on 16 vCPUs (AMD EPYC, Intel Xeon).", "melt and quench of the insulator on the channel with PET-MAD, 10 runs (261 atoms): 634 to 1,539 s each on 16 vCPUs (AMD EPYC, Intel Xeon).", "r²SCAN relaxation of the stack in our DFT code, 10 runs (261 atoms): 400 to 1,445 s each on 16 vCPUs (AMD EPYC, Intel Xeon)."]}